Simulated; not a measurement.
{"formula": "CuH10As4O16", "space_group": "P-1", "property": "orbital make-up of the electronic states", "method": {"name": "r²SCAN+U+rVV10 (U = 3 eV on Cu), with Löwdin's projections of the states", "program": "our DFT code", "known_error": "In our tests on eleven compounds of Cr to Ni, VASP's U, which acts on other orbitals than our DFT code's, gave the d states 1 to 9 points more of the valence edge, in one made the lowest empty state another band's, and moved the d states' centre up by up to 0.4 eV and the anion's p down by up to 0.6 in the five where those were compared, while another choice of orbitals often changes a share by 10 to 60% of itself."}, "notes": ["Our DFT code projects the states on free atoms' orbitals, made orthogonal by Löwdin's method, and our own script averages over energy, so counts and shares are approximate.", "A shell's centre is the mean energy of the middle 80% of its filled states, over all its element's atoms, and its marks are the means around their 10% and 90% points. Its count includes its share of the bonds, so a formally empty shell has one too.", "What a shell has below the lowest energy that is counted, as in the 2s bands of N, O and F, is left out, so its count can be short.", "Energies are from the valence-band top, and states are counted down to −12 eV, or −17 for As 4s. A shell may have gaps between its marks, so its centre is a mean and needn't be a level. Weight in a distant band can pull a mark far out, and the centre too.", "The U lowers the filled states of the shell that it acts on and raises the empty ones, so these figures depend on its size.", "The shares of the highest filled and the lowest empty state are means over any states that are degenerate with them. Those within 0.3 eV can differ, since a flatter band nearby can outweigh that state.", "The rest of the states lies in shells that aren't named, such as most elements' outer s, or in no orbital, as between the atoms. Most metals' empty p shells aren't projected on, so their neighbours' counts and shares take in part of that weight.", "The remaining notes are on the crystal's structure and ground state.", "In our tests on ten oxides and oxychlorides of divalent Cu, the gap in r²SCAN with a U missed measured ones by 0.4 eV on average, and was from 1.0 too narrow to 0.4 too wide.", "r²SCAN+U+rVV10 can choose the wrong magnetic order, or give one to a crystal that really has none."], "caution": "The crystal's structure or ground state is in some doubt; see the notes after the results.", "structure": {"cell": {"a": 5.364, "b": 7.506, "c": 8.076, "alpha": 105.92, "beta": 97.73, "gamma": 93.84}, "sites": [["Cu", "1a", 0, 0, 0], ["H", "2i", 0.0217, 0.4102, 0.2157], ["H", "2i", 0.0948, 0.1103, 0.427], ["H", "2i", 0.3336, 0.288, 0.927], ["H", "2i", 0.4139, 0.9609, 0.3042], ["H", "2i", 0.4348, 0.4598, 0.3446], ["As", "2i", 0.04, 0.2827, 0.6995], ["As", "2i", 0.4156, 0.8089, 0.7909], ["O", "2i", 0.1029, 0.2448, 0.4914], ["O", "2i", 0.1134, 0.904, 0.2735], ["O", "2i", 0.1348, 0.5317, 0.2646], ["O", "2i", 0.1425, 0.789, 0.8659], ["O", "2i", 0.3154, 0.3633, 0.842], ["O", "2i", 0.3299, 0.1554, 0.0544], ["O", "2i", 0.4104, 0.9753, 0.6817], ["O", "2i", 0.4111, 0.6008, 0.6361]], "relaxed_in": "r²SCAN+U+rVV10 (U = 3 eV on Cu)", "starting_structure": "a calculated one from the Materials Project"}, "values": {"filled_shells": {"Cu 3d": {"electrons_per_atom": 9.2, "centre_eV": -2.76, "lower_mark_eV": -5.0, "upper_mark_eV": -0.7}, "H 1s": {"electrons_per_atom": 0.3, "centre_eV": -6.83, "lower_mark_eV": -9.7, "upper_mark_eV": -3.8}, "As 4s": {"electrons_per_atom": 0.6, "centre_eV": -9.43, "lower_mark_eV": -10.0, "upper_mark_eV": -6.4}, "As 4p": {"electrons_per_atom": 1.2, "centre_eV": -5.26, "lower_mark_eV": -7.1, "upper_mark_eV": -2.6}, "O 2p": {"electrons_per_atom": 5.0, "centre_eV": -2.96, "lower_mark_eV": -7.2, "upper_mark_eV": -0.8}}, "shares_within_0.3_eV_of_the_valence_band_top_percent": {"O 2p": 69, "Cu 3d": 27, "As 4p": 1, "the rest": 3}, "shares_within_0.3_eV_of_the_conduction_band_bottom_percent": {"Cu 3d": 69, "O 2p": 21, "As 4p": 1, "As 4s": 1, "the rest": 6}, "shares_of_the_highest_filled_state_percent": {"O 2p": 78, "Cu 3d": 18, "the rest": 3}, "shares_of_the_lowest_empty_state_percent": {"Cu 3d": 70, "O 2p": 20, "As 4p": 2, "As 4s": 1, "the rest": 7}}, "ground_state": {"method": "r²SCAN+U+rVV10", "program": "our DFT code", "energy_above_hull_meV_per_atom": 6, "magnetic_order": "antiferromagnetic"}, "notes_on_the_results": {"notes": ["The remaining notes are on the crystal's structure and ground state.", "The electrons with a U may settle in several states, and this is the lowest that a search found in this cell."]}, "run_times": {"this_property": ["Our DFT code, r²SCAN+U+rVV10 single point with density of states (62 atoms, 36 k-points, 336-point k-mesh for the density of states, spin-polarised): 7.1 min on 16 vCPUs (AMD EPYC)."]}}